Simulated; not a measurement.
{"formula": "CaMg3O4", "space_group": "Pmmm", "property": "Seebeck coefficient against doping and temperature", "of": {"carriers": "electrons"}, "method": {"name": "Boltzmann equation at a constant relaxation time, on r²SCAN's bands with spin–orbit coupling", "program": "The DFT code and BoltzTraP2 26.3.1", "known_error": "In our only tests with gaps over 1 eV in r²SCAN, on three oxides and TiCoSb, whose gaps reach 2.2 eV, it fell short of all 14 measured coefficients, typically by a third."}, "notes": ["BoltzTraP2 interpolated the bands from 231 k-points that symmetry leaves distinct, and misses further points near the edges by about 1 meV.", "Each mass is that of one parabolic band with as many electrons and the same conductivity or Seebeck coefficient.", "The values without an axis are for grains of all orientations side by side.", "While one sign of carrier conducts, the coefficient depends on how the relaxation time changes with energy, and not on its length. The second set of values has scattering in proportion to the density of states, which in doped crystals missed measurements by more, nearly always falling short, and sometimes had the wrong sign.", "The highest power factor is sought among the dopings of 10¹⁷ to 10²¹ per cm³ that give the coefficient the carriers' own sign, and leave the Fermi level within 0.5 eV of the gap.", "Doping only moves the Fermi level in the static crystal's bands, which is crude at 10²¹ per cm³. Phonon drag and polarons are left out, and whether the crystal can be so doped or so heated isn't calculated.", "The remaining notes are on the crystal's structure and ground state.", "The gap in r²SCAN is typically 20 to 30% too narrow, by our tests."], "caution": "Some of these results are doubtful; see the notes after them.", "values": {"net_doping_per_cm3": [1e+18, 1e+19, 1e+20, 1e+21], "seebeck_coefficient_microvolt_per_K": {"300 K": [-363, -177, -51, null], "600 K": [-453, -260, -97, null], "900 K": [-507, -311, -135, null]}, "seebeck_coefficient_with_scattering_by_density_of_states_microvolt_per_K": {"300 K": [-314, -137, -31, null], "600 K": [-404, -213, -64, null], "900 K": [-457, -262, -94, null]}, "seebeck_coefficient_by_axis_microvolt_per_K": {"a": {"300 K": [-363, -177, -51, null], "600 K": [-454, -260, -97, null], "900 K": [-507, -311, -135, null]}, "b": {"300 K": [-363, -177, -51, null], "600 K": [-453, -259, -97, null], "900 K": [-507, -311, -134, null]}, "c": {"300 K": [-363, -177, -51, null], "600 K": [-453, -260, -97, null], "900 K": [-507, -311, -134, null]}}, "conductivity_over_relaxation_time_1e18_per_ohm_m_s": {"300 K": [0.076, 0.76, 7.1, null], "600 K": [0.074, 0.74, 7.0, null], "900 K": [0.072, 0.72, 6.9, null]}, "conductivity_over_relaxation_time_by_axis_1e18_per_ohm_m_s": {"a": {"300 K": [0.077, 0.76, 7.2, null], "600 K": [0.074, 0.74, 7.1, null], "900 K": [0.073, 0.72, 6.9, null]}, "b": {"300 K": [0.076, 0.75, 7.1, null], "600 K": [0.074, 0.73, 7.0, null], "900 K": [0.071, 0.71, 6.8, null]}, "c": {"300 K": [0.076, 0.76, 7.1, null], "600 K": [0.074, 0.74, 7.0, null], "900 K": [0.072, 0.72, 6.9, null]}}, "fermi_level_above_the_conduction_band_bottom_eV": {"300 K": [-0.04, 0.03, 0.21, null], "600 K": [-0.14, -0.01, 0.19, null], "900 K": [-0.26, -0.08, 0.18, null]}, "conductivity_mass_in_electron_masses": {"300 K": [0.37, 0.37, 0.4, null], "600 K": [0.38, 0.38, 0.4, null], "900 K": [0.39, 0.39, 0.41, null]}, "seebeck_mass_in_electron_masses": {"300 K": [0.36, 0.36, 0.37, null], "600 K": [0.37, 0.37, 0.37, null], "900 K": [0.37, 0.37, 0.38, null]}, "highest_power_factor_over_relaxation_time_1e10_W_per_m_K2_s": {"300 K": 2.5, "600 K": 6.9, "900 K": 12}, "doping_at_that_power_factor_per_cm3": {"300 K": 2e+19, "600 K": 6e+19, "900 K": 1e+20}, "seebeck_coefficient_at_that_power_factor_microvolt_per_K": {"300 K": -129, "600 K": -131, "900 K": -135}, "gap_of_these_bands_eV": 4.9}, "structure": {"cell": {"a": 3.067, "b": 4.426, "c": 6.198}, "sites": [["Ca", "1a", 0, 0, 0], ["Mg", "1c", 0, 0, 0.5], ["Mg", "2t", 0.5, 0.5, 0.2617], ["O", "1e", 0, 0.5, 0], ["O", "1g", 0, 0.5, 0.5], ["O", "2s", 0.5, 0, 0.2734]], "relaxed_in": "r²SCAN", "starting_structure": "a calculated one from the Open Quantum Materials Database"}, "ground_state": {"method": "r²SCAN", "program": "dft", "energy_above_hull_meV_per_atom": 101, "magnetic_order": "none"}, "notes_on_the_results": {"notes": ["The bands have a gap of 4.90 eV, against a gap of 4.91 eV without spin–orbit coupling.", "Within 0.3 eV of their bottom, the conduction bands have minima at Γ (one valley).", "A null Seebeck coefficient at one doping is where the Fermi level would lie over 0.5 eV beyond the gap, which wasn't calculated."]}, "run_times": {"this_property": ["r²SCAN+SOC single point with band energies, 2 runs (8 atoms, 108 k-points): 4 s (bands at 84 k-points) and 7 s (bands at 138 k-points) on 16 vCPUs (AMD EPYC).", "r²SCAN+SOC single point with band energies (8 atoms, 108 k-points, bands at 33 k-points): 14 s on 4 vCPUs (Intel Xeon).", "BoltzTraP2, band interpolation and Boltzmann transport (8 atoms, 10 bands, 231 irreducible k-points): 8 s on 4 vCPUs (Intel Xeon).", "BoltzTraP2, band interpolation and search for valleys (8 atoms, 10 bands, 231 irreducible k-points): 3 s on 4 vCPUs (Intel Xeon).", "Together these used 4.6 vCPU-minutes."]}}